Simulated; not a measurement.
{"formula": "Cs2Pt3USe6", "space_group": "Fmmm", "property": "effective masses", "method": {"name": "r²SCAN+rVV10 without spin–orbit coupling or phonons, as the bare bands' conductivity masses, averaged over each edge's carriers at 300 K", "program": "The DFT code and BoltzTraP2 26.3.1", "known_error": "We have no test on magnets or on bands as narrow as its holes', whose masses depend strongly on the functional, and whose real carriers often hop as small polarons."}, "notes": ["A carrier's mass is the harmonic mean over directions.", "The distance to the next band is the least at one k-point, among the states within 0.1 eV of the edge.", "A density-of-states mass is that of one band with both spins which would hold as many carriers.", "The moments are held in their order, which a real crystal may have lost at 300 K. Another order, even of nearly the same energy, can halve or double a heavy mass.", "In reality an actinide's 5f bands are much changed by spin–orbit coupling and by correlation, which are left out, so the figures for any edge that is made of them are only a rough guide.", "Coordinates of k are in the reciprocal axes of the conventional cell.", "The remaining notes are on the crystal's structure and ground state.", "A partly filled 5f shell has several states in r²SCAN, and a calculation can end in one that is up to 0.1 eV per atom above the lowest, with another gap and another ranking of the magnetic orders.", "The ground state's moments on uranium are the spins alone, without the orbital moments that spin–orbit coupling brings. The real moments on uranium, and their order, may be quite different, or they may vanish.", "r²SCAN puts the filled 5f levels of uranium too high and the empty ones too low, so the real gap may be much wider than r²SCAN's.", "r²SCAN+rVV10 can choose the wrong magnetic order, or give one to a crystal that really has none."], "caution": "Some of these results are doubtful; see the notes after them.", "values": {"electron_mass_mₑ": 1.8, "electron_masses_by_direction_mₑ": {"along a": 1.0, "along c": 1.6, "along b": 19}, "electron_density_of_states_mass_mₑ": 2.2, "effective_density_of_conduction_states_at_300_K_per_cm3": 8e+19, "conduction_bottom_at": "near k = (0.34, 0.03, 1)", "distance_to_the_next_conduction_band_of_its_spin_eV": 0.06, "distance_to_the_conduction_bottom_of_the_other_spin_eV": 0.62, "hole_mass_mₑ": 4.1, "hole_masses_by_direction_mₑ": {"along b": 3.0, "along c": 4.2, "along a": 6.0}, "hole_density_of_states_mass_mₑ": 2.1, "effective_density_of_valence_states_at_300_K_per_cm3": 7.8e+19, "valence_top_at": "Γ", "distance_to_the_next_valence_band_of_its_spin_eV": 0.1, "distance_to_the_valence_top_of_the_other_spin_eV": 0.39}, "structure": {"cell": {"a": 10.106, "b": 15.452, "c": 17.65}, "sites": [["Cs", "8f", 0.25, 0.25, 0.25], ["Cs", "8h", 0, 0.1857, 0], ["Pt", "8g", 0.3333, 0, 0], ["Pt", "16n", 0.1669, 0, 0.1618], ["U", "8i", 0, 0, 0.3324], ["Se", "16m", 0, 0.1086, 0.1994], ["Se", "32p", 0.191, 0.1105, 0.4004]], "relaxed_in": "r²SCAN+rVV10", "starting_structure": "a measured one from the Crystallography Open Database"}, "ground_state": {"method": "r²SCAN+rVV10", "program": "dft", "energy_above_hull_meV_per_atom": 0, "magnetic_order": "ferromagnetic", "kind_of_order_is_decided_in_this_method": false}, "notes_on_the_results": {"notes": ["HSE06 puts the valence top near k = (0.34, 0.03, 1), so the holes' masses may differ from these.", "The gap of these bands, 0.41 eV, is well under HSE06's, 1.76, so their edges may be other states than the real ones, or have other shapes.", "The remaining notes are on the crystal's structure and ground state.", "The magnetic order is undecided, since the lowest states are too close to rank with confidence.", "The gap depends on the order: in r²SCAN+rVV10 and on the same k-points, another state, with opposed spins and no net moment, has a gap that is 0.18 eV wider.", "The ground state's band edges weren't searched for again with spin–orbit coupling, so its gap with that may be too wide."]}, "run_times": {"this_property": ["r²SCAN+rVV10 single point with band energies, 6 runs (24 atoms, 4×4×4 k-mesh, spin-polarised): from 50 s (bands at 1 k-point) to 5.8 min (bands at 320 k-points) on 16 vCPUs (AMD EPYC), summing to 19 min.", "BoltzTraP2, band interpolation and Boltzmann transport (24 atoms, 10 bands, 363 irreducible k-points): 4 s on 4 vCPUs (AMD EPYC).", "Together these used 5.0 vCPU-hours."]}}